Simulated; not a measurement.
{"formula": "Be4H7Br", "space_group": "Pmn2_1", "property": "refractive index and optical absorption", "method": {"name": "r²SCAN by independent particles, moved to HSE06's gap, without excitons, local fields, phonons or spin–orbit coupling", "program": "dft", "known_error": "In our tests on 54 crystals with direct gaps over 1.2 eV, it missed the refractive index measured below the gap by 3% on average, while Abbe numbers were about a quarter too high, and absorption near the edge was often only half the measured."}, "notes": ["The onsets rest on HSE06's gap, which is too narrow in such halides, and leave out excitons, which lower a real edge and so take back part of that error. In our tests on five, that gap lay from 1.5 eV under the measured edge of absorption to 0.3 above it.", "Coordinates of k are in the reciprocal axes of the conventional cell.", "The remaining notes are on the crystal's structure and ground state.", "The gap in r²SCAN is typically 20 to 30% too narrow, by our tests."], "values": {"refractive_index_at_long_wavelengths": 1.74, "electronic_permittivity": 3.04, "refractive_index_at_589_nm": 1.77, "refractive_index_at_589_nm_by_polarisation": {"along a": 1.79, "along b": 1.78, "along c": 1.76}, "birefringence_at_long_wavelengths": 0.03, "birefringence_at_589_nm": 0.032, "abbe_number": 39, "onset_of_direct_absorption_at_1_per_μm_eV": 6.58, "onset_above_band_gap_eV": 0.15, "onset_of_direct_absorption_at_10_per_μm_eV": 6.9, "direct_absorption_at_589_nm_per_μm": 0, "efficiency_of_an_ideal_solar_cell_0.5_μm_thick_by_direct_absorption_percent": 0.0}, "structure": {"cell": {"a": 11.958, "b": 4.741, "c": 4.32}, "sites": [["Be", "4b", 0.0947, 0.0033, 0], ["Be", "4b", 0.2472, 0.6672, 0.2873], ["H", "2a", 0, 0.8667, 0.8456], ["H", "4b", 0.1464, 0.8043, 0.1999], ["H", "4b", 0.1656, 0.1259, 0.7728], ["H", "4b", 0.2224, 0.5695, 0.596], ["Br", "2a", 0, 0.3029, 0.2754]], "relaxed_in": "r²SCAN", "starting_structure": "a calculated one from the Alexandria database"}, "ground_state": {"method": "r²SCAN", "program": "dft", "energy_above_hull_meV_per_atom": 37, "magnetic_order": "none"}, "notes_on_the_results": {"notes": ["Every transition is moved up by 0.67 eV, which makes the least direct gap 6.55 eV, as in HSE06. The band gap in HSE06 is 6.43 eV, and without phonons nothing is absorbed between the two.", "The transition across r²SCAN's least direct gap, at the zone-boundary point k = (0.5, 0.5, 0.5), is weak: its Kane energy 2|p|²/m is 0.73 eV, as a mean over polarisations (0.05 along a, 1.5 along b and 0.66 along c). Several states lie at each end, and the Kane energy is summed over those at one end. The first transition at that point whose mean Kane energy is 1 eV or more lies 1.07 eV higher.", "Some polarisation reaches 1 per μm at 6.56 eV, and at 6.68 eV all of them do, a spread of 0.12 eV. By axis, it is first reached at 6.68 eV along a, 6.56 eV along b and 6.59 eV along c.", "Up to 14 eV, the mean ε₂, smoothed by 0.1 eV, has a peak of 8.5 at 8.7 eV."]}, "run_times": {"this_property": ["HSE06 single point with band energies (24 atoms, 30 k-points, bands at 10 k-points): 19 s on 16 vCPUs (Intel Xeon).", "r²SCAN single point with independent-particle optics (24 atoms, 72 k-points, 85 bands, k·p interpolation between the k-points): 57 s on 4 vCPUs (Intel Xeon).", "r²SCAN single point with independent-particle optics (24 atoms, 72 k-points, 1 k-point for the optics, 43 empty bands): 25 s on 4 vCPUs (Intel Xeon).", "Together these used 11 vCPU-minutes."]}}